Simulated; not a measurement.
{"formula": "In6SnBr8", "space_group": "R-3", "property": "Mössbauer parameters", "of": {"nucleus": "119Sn"}, "method": {"name": "r²SCAN+rVV10", "program": "dft", "known_error": "In our tests its isomer shifts missed 27 measured ones by 0.12 mm/s on average, and its splittings were typically a quarter off, and too large for tin(II)."}, "notes": ["The parameters are for atoms at rest. Velocities are for the γ ray of 23.87 keV. The splitting has the sign of eQVzz, for the excited level's tabulated quadrupole moment Q of −132 mb (Stone, IAEA, INDC(NDS)-0833, 2021).", "The isomer shift is against CaSnO₃ or SnO₂, from the density at the nucleus by a straight line that is fitted to the measured shifts of 27 sites. How well it ranks similar crystals hasn't been tested.", "Spin–orbit coupling is left out, which can move the gradients at and beside In and Sn. In our tests it moved some heavy elements' by next to nothing, and Bi's in Bi₂Se₃ by over half.", "The remaining notes are on the crystal's structure and ground state.", "The gap of a halide in r²SCAN+rVV10 is typically 25 to 35% too narrow, by our tests."], "structure": {"cell": {"a": 9.854, "c": 18.623}, "sites": [["In", "18f", 0.0204, 0.403, 0.9215], ["Sn", "3a", 0, 0, 0], ["Br", "6c", 0, 0, 0.3034], ["Br", "18f", 0.0083, 0.7583, 0.9102]], "relaxed_in": "r²SCAN+rVV10", "starting_structure": "a calculated one from the Alexandria database"}, "values": {"sites": {"Sn": {"isomer_shift_mm_per_s": 4.17, "quadrupole_splitting_mm_per_s": -0.09, "Vzz_1e21_V_per_m2": 1.12, "asymmetry": 0, "Vzz_axis": "along c"}}}, "ground_state": {"method": "r²SCAN+rVV10", "program": "dft", "energy_above_hull_meV_per_atom": 60, "magnetic_order": "none"}, "notes_on_the_results": {"notes": ["By Löwdin's projections, Sn's valence shell holds 1.93 s and 1.49 p electrons, of which the p orbital along the axis of Vzz holds 0.49 electrons, and the two across it 0.50 each on average. These counts move charge from anions to cations, so they compare only between sites with like neighbours, and to about 0.03 electron. In our tests an imbalance of under 0.2 electron followed the gradient poorly. In a few test crystals an s electron was worth about +3.6 mm/s of shift, and a p electron −0.4."]}, "run_times": {"this_property": ["r²SCAN+rVV10 single point with electric field gradients (15 atoms, 80 k-points): 9 s on 16 vCPUs (Intel Xeon).", "r²SCAN+rVV10 single point (15 atoms, 80 k-points): 15 s on 16 vCPUs (Intel Xeon).", "Together these used 6.4 vCPU-minutes."]}}